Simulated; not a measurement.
{"formula": "Rb3Nd2SmTe6", "space_group": "C2/m", "property": "relaxed structure and formation energy", "method": {"name": "r²SCAN+rVV10", "program": "our DFT code"}, "notes": ["A learned potential took the relaxation's first steps, and DFT finished it. No distortion of lower symmetry was looked for, except any that an order of spins or orbitals brings, so the crystal may be unstable against one.", "The values with spin–orbit coupling rest on a further run, with no atom moved. All the others leave it out. In our tests on six compounds, our DFT code and VASP differed by 0.01 eV per atom on average in the coupling's effect on the formation energy.", "The hull is built from a list of measured and predicted phases of these elements, in the same method. Most of those were relaxed by a learned potential and then loosely by DFT, which in a few left the potential's cell as it was.", "A label such as Rb1 counts that element's sites, in the structure's order.", "The formation energy is relative to bcc Rb, double hcp Nd, rhombohedral Sm and trigonal Te.", "Our list of phases has no other structure of this formula, so none was compared.", "Nd and Sm are calculated as trivalent, with their 4f electrons held in the core, so those moments and levels are left out. Their PAW files are pslibrary's, regenerated with an added f projector that was set by agreement with VASP.", "Holding 4f in the core leaves false steps in formation energy from one lanthanide to the next. The energy above the hull mostly cancels these steps. A frozen 4f shell overstates the lanthanides' contraction. In our r²SCAN tests against measured cells, insulators' volumes were typically 2% too large with Pr or Nd and 1 to 2% too small with Dy to Tm, against 0.5% too large with Y, La or Lu. Sm's empty 4f level may really lie below the conduction band, and narrow the gap.", "The gap in r²SCAN+rVV10 is typically 20 to 30% too narrow, by our tests.", "With spin–orbit coupling a gap in r²SCAN+rVV10 is usually too narrow, so it needn't be nearer the real one than the gap without.", "Its values with spin–orbit coupling are our DFT code's without it, plus the changes that VASP finds in r²SCAN, since our DFT code can't add it with our PAW files that hold 4f electrons in the core."], "structure": {"cell": {"a": 7.951, "b": 13.772, "c": 8.854, "beta": 107.42}, "sites": [["Rb", "2a", 0, 0, 0], ["Rb", "4g", 0, 0.3324, 0], ["Nd", "4h", 0, 0.1665, 0.5], ["Sm", "2d", 0, 0.5, 0.5], ["Te", "4i", 0.2389, 0, 0.7076], ["Te", "8j", 0.2342, 0.3348, 0.7072]], "relaxed_in": "r²SCAN+rVV10", "before_relaxation": {"source": "a calculated one from the Alexandria database", "space_group": "C2/m", "cell": {"a": 8.028, "b": 13.904, "c": 8.981, "beta": 107.35}, "sites": [["Rb", "2a", 0, 0, 0], ["Rb", "4g", 0, 0.3324, 0], ["Nd", "4h", 0, 0.1665, 0.5], ["Sm", "2d", 0, 0.5, 0.5], ["Te", "4i", 0.2376, 0, 0.7046], ["Te", "8j", 0.2334, 0.3347, 0.7043]]}}, "values": {"formation_energy_eV_per_atom": -1.671, "energy_above_hull_meV_per_atom": 0, "band_gap_eV": 1.54, "gap_is_direct": false, "least_direct_gap_eV": 2.07, "density_g_per_cm3": 5.24, "volume_Å3_per_atom": 38.55, "magnetic_order_without_4f_moments": "none", "formation_energy_with_spin_orbit_eV_per_atom": -1.657, "band_gap_with_spin_orbit_eV": 1.24, "least_direct_gap_with_spin_orbit_eV": 1.95, "dimensions_of_bonding": 3, "is_polar": false, "nearest_neighbours_Å": {"Sm–Te": 3.16, "Nd–Te": 3.19, "Rb–Te": 3.62}, "neighbours": {"Rb1": "6 Te (4 at 3.62 and 2 at 3.64 Å) [RbTe₆ octahedron, angles 78 to 102°]", "Rb2": "6 Te (4 at 3.62 and 2 at 3.63 Å) [RbTe₆ octahedron, angles 78 to 102°]", "Nd": "6 Te at 3.19 Å [NdTe₆ octahedron]", "Sm": "6 Te at 3.16 Å [SmTe₆ octahedron]", "Te1": "1 Sm at 3.16 Å, 2 Nd at 3.19 Å and 3 Rb (2 at 3.62 and 1 at 3.64 Å)", "Te2": "1 Sm at 3.16 Å, 2 Nd at 3.19 Å and 3 Rb (2 at 3.62 and 1 at 3.63 Å)"}, "lowest_mixture_of_other_formulas": [{"formula": "RbNdTe2", "space_group": "R-3m", "share_of_atoms": 0.667, "formation_energy_eV_per_atom": -1.672, "structure_is_from": "the Materials Project"}, {"formula": "RbSmTe2", "space_group": "R-3m", "share_of_atoms": 0.333, "formation_energy_eV_per_atom": -1.669, "structure_is_from": "the Materials Project"}], "energy_above_that_mixture_meV_per_atom": 0}, "notes_on_the_results": {"notes": ["Through its 6 Te, Nd shares edges with 3 Nd and 3 Sm. Through its 6 Te, Sm shares edges with 6 Nd. That count leaves out Rb.", "No moments survive from a start with parallel spins.", "The band gap is indirect, from Γ to the zone-boundary point k = (0, 1, 0). The least direct gap lies at a point near k = (0, 0.84, 0). Here k is in the reciprocal axes of the conventional cell.", "In VASP's r²SCAN, the gap with spin–orbit coupling is 1.28 eV, against 1.57 eV without it. Its band edges weren't searched for again with spin–orbit coupling, so its gap with that may be too wide."], "on_the_method": {"known_error": "On compounds with a large volume per atom in our tests, it missed measured formation enthalpies by 0.06 eV per atom and volumes by 1.7% on average. Its competing phases and elements may have used any of our builds. Put on one zero, their energies agreed within 0.13 meV per atom in nine of ten, but about one magnetic run in fifty ended in another state."}}, "run_times": {"relaxation_and_ground_state": ["The learned potential PET-OMat, first guess at the structure, which DFT may not use (12 atoms): 8 s on 4 vCPUs (Intel Xeon).", "Our DFT code, r²SCAN+rVV10 single point (12 atoms, 3×3×3 k-mesh, spin-polarised): 45 s on 4 vCPUs (Intel Xeon).", "Our DFT code, r²SCAN+rVV10 relaxation, 2 runs (12 atoms): 7 s (3×3×3 k-mesh, 6 steps) and 17 s (100 k-points, 2 steps) on 16 vCPUs.", "Our DFT code, r²SCAN+rVV10 single point with band energies, 3 runs (12 atoms, 3×3×3 k-mesh): from 6 s (bands at 65 k-points) to 20 s (bands at 56 k-points) on 16 vCPUs, summing to 32 s.", "Our DFT code, r²SCAN+rVV10 single point with band energies (12 atoms, 3×3×3 k-mesh, bands at 15 k-points): 25 s on 4 vCPUs (Intel Xeon)."]}}